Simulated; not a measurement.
{"formula": "Y6PaO12", "space_group": "R-3", "property": "magnetic ground state among collinear orders", "method": {"name": "r²SCAN", "program": "dft", "known_error": "On oxides and halides that come out as metals without a U in our tests, it told rightly whether a magnet has a net moment or is an antiferromagnet in 25 of 44, and gave moments to 32 of 38 that have no magnetic order. Its competing phases and elements may have used any of our builds. Put on one zero, their energies agreed within 0.13 meV per atom in nine of ten, but about one magnetic run in fifty ended in another state."}, "notes": ["The moments are spins alone, and a site's is that within a sphere whose radius is about 0.4 of its atom's shortest bond.", "A label such as O1 counts that element's sites, in the structure's order.", "The values with spin–orbit coupling rest on a further run, with no atom moved and the spins started along c. All the others leave it out.", "Few compounds of Pa have been made, so a missing competing phase is likelier than usual.", "Without a U, r²SCAN can turn an insulating oxide or halide with moments into a metal.", "r²SCAN can give a metal moments that are too large, or that the real one lacks, and can choose the wrong order."], "caution": "Some of these results are doubtful; see the notes after them.", "values": {"magnetic_order": "ferromagnetic", "kind_of_order_is_decided_in_this_method": true, "net_moment_μB_per_formula_unit": 1.0, "magnetisation_T": 0.043, "site_moments_μB": {"O1": 0.13, "O2": 0.04}, "spin_polarisation_at_fermi_level_percent": -95, "whole_band_gap_of_the_insulating_spin_eV": 3.88, "with_spin_orbit": {"net_spin_moment_μB_per_formula_unit": 0.98}, "without_it_on_the_same_k_points": {"net_spin_moment_μB_per_formula_unit": 1.0}, "list_of_orders": [{"order": "parallel spins", "energy_meV_per_magnetic_atom": 0}, {"order": "no moments", "energy_meV_per_magnetic_atom": 8.2}]}, "structure": {"cell": {"a": 10.018, "c": 9.326}, "sites": [["Y", "18f", 0.0423, 0.2544, 0.6463], ["Pa", "3a", 0, 0, 0], ["O", "18f", 0.0332, 0.2188, 0.3969], ["O", "18f", 0.0368, 0.2054, 0.8886]], "relaxed_in": "r²SCAN", "starting_structure": "a calculated one from the Alexandria database"}, "ground_state": {"method": "r²SCAN", "program": "dft", "energy_above_hull_meV_per_atom": 51}, "notes_on_the_results": {"notes": ["By their coarse meshes of k-points, the list's energies can be several meV off.", "The polarisation is averaged over about 0.1 eV, and is negative since it favours the minority spin.", "This is the lowest state found from seven collinear starts. The list's distances and energies, per magnetic atom, are from rougher runs with fewer k-points, on the structure relaxed from parallel spins. With the two compared states relaxed and with the full k-points, the best other state lies 6.2 meV per magnetic atom higher. The atoms that count as magnetic here are half of the O.", "The ground state's Fermi level lies about 0.1 eV below a gap of about 3.7 eV, with 1 hole between them for every 19 atoms. It is a half-metal, with its gap in the majority spin. The polarisation's average reaches an edge of that gap, so the polarisation isn't a half-metal's 100% in the other spin, and the crystal may only be near one."]}}